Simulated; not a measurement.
{"formula": "CsRb3Mg2Sn2", "space_group": "Pm", "property": "Bader charges", "method": {"name": "r²SCAN, with Bader's analysis of the density", "program": "our DFT code", "known_error": "In our tests on over 100 crystals, our DFT code's and VASP's mean charges of an element differed by 0.01 e in the median, and by about 0.3 e at most, in perchlorates, where our DFT code's match a calculation with all the electrons."}, "notes": ["A Bader charge is not an oxidation state: in a salt it's usually smaller, and in an alloy it also counts how the atoms share the space.", "Our own script averages the atoms' charges, and gives any maximum of the density on a bond between two like atoms of a non-metal or metalloid to those atoms.", "The values leave out spin–orbit coupling."], "caution": "The crystal's structure or ground state is in some doubt; see the notes after the results.", "structure": {"cell": {"a": 7.29, "b": 6.745, "c": 7.497, "beta": 104.75}, "sites": [["Cs", "1a", 0, 0, 0], ["Rb", "1a", 0.3424, 0, 0.6679], ["Rb", "1b", 0.0772, 0.5, 0.3886], ["Rb", "1b", 0.7355, 0.5, 0.7228], ["Mg", "2c", 0.5417, 0.2501, 0.1968], ["Sn", "1a", 0.7783, 0, 0.4499], ["Sn", "1b", 0.3011, 0.5, 0.9465]], "relaxed_in": "r²SCAN", "starting_structure": "a calculated one from the Open Quantum Materials Database"}, "values": {"mean_charges_e": {"Cs": 0.64, "Rb": 0.7, "Mg": 1.05, "Sn": -2.43}, "mean_basin_volumes_Å3": {"Cs": 45.5, "Rb": 35.6, "Mg": 20.8, "Sn": 81.3}}, "ground_state": {"method": "r²SCAN", "program": "our DFT code", "energy_above_hull_meV_per_atom": 3, "magnetic_order": "none"}, "notes_on_the_results": {"notes": ["The remaining notes are on the crystal's structure and ground state.", "In r²SCAN, a gap as narrow as this crystal's is often half the real one, or less."]}, "run_times": {"this_property": ["Our DFT code, r²SCAN single point with Bader charges (8 atoms, 120 k-points): 51 s on 4 vCPUs (Intel Xeon)."]}}